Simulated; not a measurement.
{"material": "amorphous In₃₁Sn₂₇Zn₂₅W₁₇ oxide", "family": "amorphous oxide semiconductors", "design": {"base": "In", "second": "Zn", "second_percent": 25, "third": "Sn", "third_percent": 27, "fourth": "W", "fourth_percent": 17}, "nominal_atomic_percent": {"In": 11.21, "O": 63.83, "Sn": 9.76, "W": 6.15, "Zn": 9.04}, "method": "One cell of this glass, which learned potentials quenched from the melt and DFT then relaxed. One cell's values scatter about the glass's. Springs kept the hot anions from pairing. So fast a quench leaves more disorder than a real glass has, and the composition may really crystallise or unmix. VASP then calculated the cells in r²SCAN+rVV10 at one k-point, without spin. A cell counts as relaxed if no force is over 0.15 eV/Å. A learned potential proposes how the ions follow a strain or a field, and directions in which it slides are pinned. That can leave one cell's modulus a fifth too high. The moduli are Voigt's averages, an upper bound. Neighbours are counted within 1.32 times the cation's usual distance to its three nearest anions, and their means are over the cations. The mean bond length averages each kind of bond's median. The formation energy is from the elements' crystals and molecules, whose runs had their own cutoff and k-meshes, with no correction. The electrons' responses are plain r²SCAN's. The spectrum is of independent electrons on a finer mesh, with the empty bands raised by HSE06's shift. Tauc's line is fitted where α is 30,000 to 200,000 per cm, and no gap is given where it ends well below the cells' lowest transitions. The index is at 633 nm, from ε∞ in a finite field, with that spectrum's dispersion.", "check_against_measurements": {"summary": "Against measurements on dense films and bulk glasses of oxides and oxynitrides, this method's mean error, and its root-mean-square error in a change, were: density 1% low and 5% (45 cases); Young's modulus 18% low and 21% (29 cases); index 1% high and 3% (34 cases); dielectric constant κ 3% low and 37% (76 cases); Tauc gap 13% low and 23% (31 cases, and 1 with no value). Over amorphous materials of all sorts, they were 1% high and 2% for 50 bond lengths, and 1% high and 13% for 53 coordination numbers. No formation energy or thermal conductivity was compared.", "properties": {"density": {"bar": "met", "least_change_taken_as_resolved": "12%"}, "Young's modulus": {"bar": "missed, with an error in a change of 21% (23% among films), against a bar of 11% and 64% for predicting no change", "least_change_taken_as_resolved": "26%"}, "refractive index": {"bar": "missed, with an error in a change of 4.1% among films, against a bar of 3.5% and 19% for predicting no change", "least_change_taken_as_resolved": "7%"}, "dielectric constant κ": {"bar": "missed, with an error in a change of 37% (45% among films), against a bar of 15% and 90% for predicting no change", "least_change_taken_as_resolved": "57%"}, "mean bond length": {"bar": "missed, with an error in a change of 2.7% among films, against a bar of 2% and 22% for predicting no change", "least_change_taken_as_resolved": "4%"}, "mean coordination number": {"bar": "missed, with an error in a change of 13% (15% among films), against a bar of 10% and 69% for predicting no change", "least_change_taken_as_resolved": "17%"}}}, "atoms_in_the_cell": {"In": 12, "O": 65, "Sn": 10, "W": 6, "Zn": 9}, "density_g_per_cm3": 6.737, "youngs_modulus_gpa": 107.021, "mean_coordination": 5.541, "mean_bond_length_angstrom": 2.073, "formation_energy_ev_per_atom": -1.841, "bulk_modulus_gpa": 88.687, "shear_modulus_gpa": 41.197, "failures": [], "structure_from_the_learned_potential": {"cubic_cell_side_angstrom": 10.939, "positions_angstrom": {"In": [[9.968, 4.918, 10.672], [2.906, 0.846, 8.688], [0.584, 9.98, 0.233], [6.729, 5.296, 5.903], [4.093, 3.321, 0.227], [8.854, 0.719, 10.215], [3.699, 9.323, 10.644], [5.143, 6.193, 2.216], [8.076, 8.937, 6.401], [8.962, 2.673, 7.55], [2.846, 8.877, 2.614], [1.481, 2.069, 4.995]], "O": [[6.547, 10.085, 2.048], [7.315, 1.918, 1.273], [10.045, 1.044, 8.393], [5.052, 1.564, 10.522], [9.231, 10.498, 5.385], [10.407, 6.847, 8.639], [6.319, 1.023, 4.187], [9.707, 9.577, 10.301], [7.566, 2.193, 9.193], [7.114, 10.608, 10.312], [3.047, 6.365, 5.444], [0.84, 9.257, 2.152], [7.573, 7.862, 8.957], [8.965, 4.551, 8.741], [9.088, 9.114, 2.709], [2.489, 8.608, 4.629], [1.731, 2.232, 7.303], [1.254, 7.472, 6.787], [8.234, 6.87, 6.379], [4.817, 1.402, 7.551], [10.844, 8.413, 4.596], [9.634, 3.483, 1.289], [8.295, 3.335, 3.558], [7.792, 4.639, 0.308], [6.052, 4.591, 7.805], [2.252, 0.083, 10.581], [0.475, 4.564, 7.228], [7.528, 1.65, 6.447], [6.946, 8.782, 4.585], [0.486, 3.726, 9.67], [0.732, 5.502, 1.014], [1.792, 2.842, 1.312], [6.066, 4.265, 2.255], [1.208, 0.817, 2.974], [2.919, 2.789, 9.492], [4.592, 7.995, 3.355], [3.869, 10.33, 1.574], [5.333, 6.91, 6.8], [9.315, 6.958, 0.01], [6.956, 7.229, 1.978], [0.879, 10.902, 5.347], [2.449, 5.501, 9.364], [9.521, 0.906, 3.096], [5.163, 4.911, 10.218], [6.621, 10.141, 7.356], [0.327, 3.475, 3.507], [4.474, 10.269, 9.027], [1.604, 8.254, 10.26], [1.649, 6.362, 3.382], [9.709, 9.138, 7.723], [10.488, 0.87, 0.471], [4.411, 2.044, 2.051], [3.341, 4.466, 7.391], [5.557, 3.558, 5.266], [4.383, 9.135, 6.091], [10.689, 5.848, 5.216], [1.748, 10.204, 7.705], [8.597, 4.314, 6.13], [5.635, 6.213, 4.403], [3.96, 7.688, 8.932], [2.887, 3.481, 4.078], [3.445, 5.075, 1.439], [3.485, 1.04, 5.044], [10.168, 2.197, 5.644], [3.626, 7.597, 0.977]], "Sn": [[9.698, 5.714, 7.141], [2.205, 6.444, 0.139], [10.717, 10.718, 7.028], [1.86, 4.474, 2.608], [10.897, 2.096, 1.971], [8.355, 1.444, 4.675], [4.457, 5.757, 8.505], [4.657, 2.357, 4.0], [6.087, 0.706, 8.995], [10.689, 10.224, 3.654]], "W": [[4.382, 7.485, 5.177], [7.672, 3.54, 1.787], [1.708, 3.82, 8.357], [1.077, 7.126, 5.027], [9.222, 7.996, 9.499], [7.354, 8.765, 2.833]], "Zn": [[2.023, 8.265, 8.316], [9.872, 4.037, 4.673], [2.77, 10.274, 5.77], [6.996, 4.174, 9.485], [2.711, 1.011, 1.564], [4.803, 3.213, 6.983], [5.289, 8.787, 7.883], [5.861, 0.474, 6.026], [5.664, 0.62, 1.191]]}}, "structure_relaxed_by_dft": {"cubic_cell_side_angstrom": 10.929, "positions_angstrom": {"In": [[9.945, 4.929, 10.672], [2.898, 0.848, 8.676], [0.562, 9.974, 0.229], [6.732, 5.295, 5.89], [4.089, 3.321, 0.226], [8.811, 0.731, 10.245], [3.695, 9.314, 10.617], [5.15, 6.179, 2.2], [8.069, 8.927, 6.399], [8.937, 2.672, 7.558], [2.852, 8.887, 2.6], [1.503, 2.082, 5.021]], "O": [[6.568, 10.083, 2.062], [7.332, 1.897, 1.265], [10.006, 1.032, 8.41], [5.026, 1.58, 10.475], [9.219, 10.474, 5.398], [10.406, 6.837, 8.634], [6.316, 1.012, 4.177], [9.648, 9.582, 10.325], [7.548, 2.201, 9.195], [7.055, 10.62, 10.336], [3.067, 6.376, 5.433], [0.844, 9.231, 2.143], [7.543, 7.852, 8.953], [8.948, 4.555, 8.735], [9.098, 9.076, 2.753], [2.533, 8.597, 4.632], [1.732, 2.227, 7.294], [1.271, 7.423, 6.802], [8.239, 6.867, 6.36], [4.789, 1.391, 7.524], [10.888, 8.429, 4.633], [9.631, 3.494, 1.316], [8.294, 3.317, 3.567], [7.789, 4.627, 0.312], [6.044, 4.592, 7.786], [2.241, 0.078, 10.57], [0.476, 4.538, 7.19], [7.498, 1.631, 6.468], [6.918, 8.753, 4.596], [0.474, 3.757, 9.666], [0.724, 5.5, 1.027], [1.784, 2.846, 1.31], [6.053, 4.24, 2.25], [1.23, 0.795, 2.953], [2.888, 2.788, 9.486], [4.601, 7.998, 3.324], [3.901, 10.316, 1.545], [5.333, 6.931, 6.787], [9.319, 6.963, 10.926], [6.967, 7.209, 1.965], [0.88, 10.914, 5.339], [2.431, 5.511, 9.341], [9.531, 0.895, 3.116], [5.14, 4.931, 10.208], [6.629, 10.13, 7.368], [0.347, 3.453, 3.537], [4.463, 10.265, 9.005], [1.572, 8.242, 10.263], [1.661, 6.348, 3.381], [9.711, 9.128, 7.736], [10.472, 0.886, 0.473], [4.413, 2.031, 2.028], [3.34, 4.46, 7.38], [5.559, 3.57, 5.239], [4.432, 9.191, 6.049], [10.68, 5.848, 5.205], [1.732, 10.191, 7.701], [8.591, 4.309, 6.129], [5.624, 6.211, 4.392], [3.95, 7.688, 8.919], [2.905, 3.489, 4.067], [3.443, 5.067, 1.434], [3.499, 1.047, 5.033], [10.142, 2.171, 5.671], [3.622, 7.589, 0.961]], "Sn": [[9.699, 5.71, 7.137], [2.193, 6.44, 0.143], [10.699, 10.732, 7.021], [1.861, 4.469, 2.609], [10.892, 2.09, 1.988], [8.335, 1.416, 4.695], [4.453, 5.762, 8.479], [4.669, 2.362, 3.972], [6.075, 0.712, 8.96], [10.702, 10.209, 3.652]], "W": [[4.401, 7.519, 5.158], [7.678, 3.525, 1.797], [1.706, 3.835, 8.357], [1.106, 7.103, 5.036], [9.205, 8.008, 9.475], [7.353, 8.742, 2.843]], "Zn": [[1.976, 8.257, 8.327], [9.868, 4.025, 4.68], [2.762, 10.271, 5.778], [6.984, 4.191, 9.479], [2.718, 0.999, 1.534], [4.807, 3.2, 6.96], [5.292, 8.782, 7.891], [5.802, 0.416, 5.995], [5.676, 0.598, 1.137]]}}, "run_times": ["melt and quench on the learned potential PET-MAD-S 1.6 (with VASP's single points, to correct its pressure), 6 runs (97 to 102 atoms): 3,825 to 6,705 s each on 16 vCPUs (AMD EPYC).", "r²SCAN+rVV10 relaxation in VASP, 6 runs (97 to 102 atoms): 1,784 to 8,992 s each on 16 vCPUs (AMD EPYC, Intel Xeon).", "r²SCAN response to a field in VASP, 4 runs (97 to 102 atoms): 2,816 to 4,964 s each on 16 vCPUs (AMD EPYC).", "r²SCAN+rVV10 force constants in VASP, 4 runs (97 to 102 atoms): 1,705 to 3,015 s each on 16 vCPUs (AMD EPYC, Intel Xeon).", "r²SCAN+rVV10 elastic constants in VASP, 5 runs (97 to 102 atoms): 3,518 to 3,985 s each on 16 vCPUs (AMD EPYC, Intel Xeon).", "HSE06 levels in VASP, 4 runs (97 to 102 atoms): 202 to 357 s each on 16 vCPUs (AMD EPYC, Intel Xeon).", "r²SCAN optical spectrum in VASP, 4 runs (97 to 102 atoms): 1,888 to 4,780 s each on 16 vCPUs (AMD EPYC, Intel Xeon).", "r²SCAN+rVV10 elastic constants in VASP, with no result: 7,915 s on 16 vCPUs (AMD EPYC)."]}